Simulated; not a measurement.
{"formula": "C12H15N3S", "space_group": "P-1", "property": "effective masses", "method": {"name": "r²SCAN+rVV10 without spin–orbit coupling or phonons, as the bare bands' conductivity masses, averaged over each edge's carriers at 300 K", "program": "The DFT code and BoltzTraP2 26.3.1"}, "notes": ["A carrier's mass is the harmonic mean over directions.", "The distance to the next band is the least at one k-point, among the states within 0.1 eV of the edge.", "A density-of-states mass gives the effective density of states at 300 K, and can lie under the conductivity mass where a band isn't parabolic.", "Coordinates of k are in the reciprocal axes of the conventional cell.", "The remaining notes are on the crystal's structure and ground state.", "In a crystal of molecules, the gap in r²SCAN+rVV10 was typically 35 to 45% narrower than by G₀W₀ in our tests."], "caution": "Some of these results are doubtful; see the notes after them.", "values": {"electron_mass_mₑ": 1.6, "electron_masses_by_direction_mₑ": {"at 19° from [110]": 0.7, "at 22° from a": 2.7, "at 12° from the normal to the ab plane": 7.4}, "electron_density_of_states_mass_mₑ": 2.0, "effective_density_of_conduction_states_at_300_K_per_cm3": 6.9e+19, "conduction_bottom_at": "zone-boundary point k = (0, 0.5, 0)", "distance_to_the_next_conduction_band_eV": 0.52, "hole_mass_mₑ": 11, "hole_masses_by_direction_mₑ": {"at 5° from b": 7.6, "at 18° from the normal to the ab plane": 8.3, "at 20° from a": 33}, "hole_density_of_states_mass_mₑ": 5.9, "effective_density_of_valence_states_at_300_K_per_cm3": 3.6e+20, "valence_top_at": "zone-boundary point k = (−0.5, 0.5, 0.5)", "distance_to_the_next_valence_band_eV": 0.1}, "structure": {"cell": {"a": 7.176, "b": 7.394, "c": 11.423, "alpha": 93.29, "beta": 105.34, "gamma": 102.77}, "sites": [["C", "2i", 0.0155, 0.272, 0.4683], ["C", "2i", 0.0639, 0.2215, 0.5858], ["C", "2i", 0.0829, 0.8254, 0.3547], ["C", "2i", 0.1312, 0.2527, 0.0164], ["C", "2i", 0.1802, 0.7253, 0.5897], ["C", "2i", 0.1824, 0.225, 0.1526], ["C", "2i", 0.2353, 0.4525, 0.0136], ["C", "2i", 0.2405, 0.4223, 0.2226], ["C", "2i", 0.279, 0.8238, 0.4134], ["C", "2i", 0.3106, 0.7835, 0.8127], ["C", "2i", 0.3278, 0.7736, 0.5311], ["C", "2i", 0.3285, 0.5524, 0.141], ["H", "2i", 0.0297, 0.7668, 0.0231], ["H", "2i", 0.0436, 0.8642, 0.2629], ["H", "2i", 0.0574, 0.1348, 0.175], ["H", "2i", 0.1281, 0.3084, 0.4208], ["H", "2i", 0.1087, 0.4622, 0.2347], ["H", "2i", 0.1691, 0.5311, 0.7174], ["H", "2i", 0.1782, 0.1559, 0.9608], ["H", "2i", 0.215, 0.2137, 0.6305], ["H", "2i", 0.3, 0.6911, 0.1501], ["H", "2i", 0.3069, 0.1586, 0.1755], ["H", "2i", 0.3448, 0.4342, 0.3133], ["H", "2i", 0.3941, 0.8624, 0.3676], ["H", "2i", 0.3973, 0.791, 0.9979], ["H", "2i", 0.4801, 0.773, 0.5783], ["H", "2i", 0.491, 0.5746, 0.1626], ["N", "2i", 0.2267, 0.6665, 0.7083], ["N", "2i", 0.2351, 0.5182, 0.9122], ["N", "2i", 0.3257, 0.7042, 0.9176], ["S", "2i", 0.3935, 0.0162, 0.8165]], "relaxed_in": "r²SCAN+rVV10", "starting_structure": "a measured one from the Crystallography Open Database"}, "ground_state": {"method": "r²SCAN+rVV10", "program": "dft", "energy_above_hull_meV_per_atom": 185, "magnetic_order": "none"}, "notes_on_the_results": {"on_the_method": {"known_error": "We have no test on crystals of molecules or on bands as narrow as its holes', whose masses depend strongly on the functional, and whose real carriers often hop as small polarons."}}, "run_times": {"this_property": ["r²SCAN+rVV10 single point with band energies, 5 runs (62 atoms, 18 k-points): from 14 s (bands at 61 k-points) to 33 s (bands at 320 k-points) on 16 vCPUs (AMD EPYC), summing to 2.1 min.", "BoltzTraP2, band interpolation and Boltzmann transport (62 atoms, 5 bands, 561 irreducible k-points): 5 s on 4 vCPUs (AMD EPYC).", "Together these used 35 vCPU-minutes."]}}